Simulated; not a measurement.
{"formula": "ScTeBr", "space_group": "Pmmn", "property": "one free layer's structure and bands, and the energy to peel it off the crystal", "method": {"name": "r²SCAN+rVV10, with HSE06 for the gap that is marked so", "program": "dft", "known_error": "In our tests its exfoliation energies lay within the wide scatter of measurements for three crystals and 35% under the one measurement for a fourth, the gaps of 11 monolayers were on average a fifth narrower than tunnelling spectra give on a substrate (which itself narrows them), and the ionisation energies of three dichalcogenides were within 0.15 eV of the usual values on a substrate, so that with the narrow gaps their affinities came out 0.4 to 0.6 eV too large, while wide-gap BN's ionisation energy was 1.5 eV too small. Those tests were all without HSE06."}, "notes": ["X lies along the layer's a, and Y along its b.", "The layer's other figures leave out spin–orbit coupling.", "The shortest contact between the crystal's layers is Te–Br.", "The layer was relaxed with about 14 Å of vacuum between its images, keeping its symmetry, and wasn't tested for distortions or unstable vibrations. Its cell is converged to about 0.3% by its stress, with any steps made between relaxations in fixed cells.", "The space group and the ground state are the bulk crystal's, as are the sizes of the errors in the later notes, though their warnings about the method hold for the layer too."], "caution": "Some of these results are doubtful; see the notes after them.", "values": {"exfoliation_energy_meV_per_Å2": 14.3, "exfoliation_energy_meV_per_atom": 55, "layer_band_gap_eV": 0.89, "layer_gap_is_direct": false, "layer_least_direct_gap_eV": 1.01, "layer_valence_top_at": "Γ", "layer_conduction_bottom_at": "a point 0.9 of the way from Γ to X", "layer_band_gap_hse06_eV": 1.35, "layer_band_gap_with_spin_orbit_eV": 0.8, "layer_ionisation_energy_eV": 5.37, "layer_electron_affinity_eV": 4.49, "layer_magnetic_order": "none", "layer_thickness_between_outermost_nuclei_Å": 5.83, "layer_strain_when_freed_percent": 0.0, "layer_spacing_in_the_crystal_Å": 7.92, "shortest_contact_between_layers_Å": 3.99}, "structure": {"free_layer": {"layer_group_in_its_standard_setting": "pmmn", "cell": {"a": 3.949, "b": 5.808, "gamma": 90.0}, "columns": ["element", "x", "y", "height_Å"], "atoms": [["Sc", 0.75, 0.75, -1.125], ["Sc", 0.25, 0.25, 1.125], ["Te", 0.75, 0.25, -1.014], ["Te", 0.25, 0.75, 1.014], ["Br", 0.25, 0.75, -2.916], ["Br", 0.75, 0.25, 2.916]], "relaxed_in": "r²SCAN+rVV10"}, "bulk_crystal": {"origin_choice": 2, "cell": {"a": 3.949, "b": 5.808, "c": 7.923}, "sites": [["Sc", "2a", 0.25, 0.25, 0.1427], ["Te", "2b", 0.25, 0.75, 0.1273], ["Br", "2b", 0.25, 0.75, 0.631]], "relaxed_in": "r²SCAN+rVV10", "starting_structure": "a calculated one, made by putting other elements into a structure from the Materials Project or the Crystallography Open Database and relaxing it with the learned potential PET-OMat"}}, "ground_state": {"method": "r²SCAN+rVV10", "program": "dft", "energy_above_hull_meV_per_atom": 23, "magnetic_order": "none"}, "notes_on_the_results": {"notes": ["Where the edges lie is less sure than the gap, since other valleys may come close.", "In HSE06, by the DFT code, at the same positions and without spin–orbit coupling, the layer's gap is 1.35 eV, indirect by 0.15 eV. The crystal's gap in HSE06 is 1.25 eV.", "In the DFT code's r²SCAN+rVV10, the layer's gap is 0.80 eV with spin–orbit coupling and 0.89 eV without.", "The remaining notes are on the crystal's structure and ground state.", "At its size, the gap in r²SCAN+rVV10 is typically 20 to 40% too narrow, by our tests, and can be under half the real one."]}, "run_times": {"this_property": ["r²SCAN+rVV10 single point, 6 runs (6 atoms): from 13 s (30 k-points) to 26 s (240 k-points) on 4 vCPUs (Intel Xeon), summing to 2.0 min.", "r²SCAN+rVV10 relaxation in a fixed cell, 3 runs (6 atoms, 48 k-points, cell with vacuum, 4 steps): 26 to 30 s each on 4 vCPUs (Intel Xeon), summing to 82 s.", "r²SCAN+rVV10 single point with band energies, 2 runs (6 atoms, 48 k-points, bands at 81 k-points, cell with vacuum): 9 s each on 16 vCPUs (Intel Xeon).", "r²SCAN+rVV10 single point with band energies, 4 runs (6 atoms, 48 k-points, cell with vacuum): from 20 s to 34 s (both of those: bands at 22 k-points) on 4 vCPUs (Intel Xeon), summing to 1.7 min.", "HSE06 single point with band energies, 2 runs (6 atoms, bands at 1 k-point): 17 s (30 k-points) and 22 s (108 k-points) on 16 vCPUs (Intel Xeon).", "r²SCAN+rVV10+SOC single point with band energies (6 atoms, 30 k-points, bands at 16 k-points): 13 s on 16 vCPUs (Intel Xeon).", "Together these used 39 vCPU-minutes."]}}